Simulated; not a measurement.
{"molecule": "MeSH", "what": "The cross section and rate for the ionisation of methanethiol by electrons, with its polarisability, in the gas", "formula": "CH4S", "smiles": "CS", "about": "Each species is calculated as one molecule in vacuum, in its lowest form found. Molecules are chosen to fill series, and some have never been made.", "series": ["The ions of the thiols RSH, in the gas"], "method": {"structure": "The lowest form found of the neutral, a singlet, from starts that the learned potential OrbMol-v2 proposed. It was relaxed in ωB97X-D3(BJ), in PySCF.", "cross_section": "The binary-encounter-Bethe (BEB) model of Kim and Rudd (Phys. Rev. A 50, 3954), a formula with no fitted constant, on the binding and kinetic energies of Hartree–Fock orbitals from PySCF 2.15.1. Those are in def2-TZVP. The level with the largest share (96%) of the orbital that ωB97X-D3(BJ)'s ion lacks is moved to ωB97M-V's vertical ionisation energy, as is any that lies above that, and the others keep Hartree–Fock's energies, which are often too deep. The rates depend strongly on those levels, so they're rougher than the peak. It's the total over all the ions that a collision gives, but leaves out excitation followed by autoionisation. Orbitals of like energies are listed together. Atoms beyond Ne have that basis uncontracted, and SBKJC core potentials, after Huo and Kim (Chem. Phys. Lett. 319, 576). Ionisation from those cores is left out.", "on_G₀W₀'s_levels": "The same sum, on ωB97X-D3(BJ)'s orbitals in that basis, with their binding energies from PySCF's G₀W₀ (density-fitted, by analytic continuation), and with no level moved. Each estimates a band of the photoelectron spectrum, without spin–orbit coupling, though beyond about 20 eV a real band often breaks up into satellites. Levels that DFT puts deeper than 40 eV only keep DFT's energies, and are marked so. A level's make-up is Löwdin's, in the free atoms' orbitals.", "dipole_and_polarisability": "ωB97M-V without its VV10 term, in PySCF, with all electrons in x2c-TZVPPall and diffuse functions. The polarisability is the electronic part alone, from the dipole in small static fields."}, "checks_against_measurements": ["On 13 measured peak cross sections of main-group molecules (etchants, CO2 and halides of Si, Ga, Ge and Sn), BEB on Hartree–Fock's levels is off by a mean of 1.54 Å² (20.6%), and it misses the limits that were set beforehand (20% in values, 50% in their differences, and 85% of those with the right sign). Its mean signed error is -9.8%, and its largest is 3.71 Å². Its differences between related molecules are 38% off, and 10 of the 11 that are clearly not zero have the right sign. On those 13, BEB on G₀W₀'s levels is off by 22.7%, and misses the limits too. On 7 more (alcohols, oxides of nitrogen and C2H2), which are too few to judge, the two are off by 12.5% and 20.6%, or 16.1% and 19.5% with a rough value for SiMe4.", "The rates, and the cross sections away from the peak, aren't checked.", "On 240 measured photoelectron bands up to 20 eV, of 50 small closed-shell molecules with no metal (matched in order), G₀W₀ is off by a mean of 0.24 eV (1.6%) and at most 1.0 eV, which passes the limit of 3% that was set beforehand. On 58 measured first bands of closed shells, many with heavy atoms, G₀W₀ is off by a mean of 0.15 eV (1.3%) and at most 0.5 eV, which passes the limit of 3% that was set beforehand. Radicals' aren't checked.", "On 16 measured polarisabilities (of hydrides, halides, three metallocenes and OsO4), ωB97M-V is off by a mean of 0.31 Å³ (3.6%), which passes the limit of 6% that was set beforehand, as do its trends. It had no case like this one, so this counts as unchecked."], "vertical_ionisation_energy_eV": {"ωB97M-V": 9.42, "PBE0-D3(BJ)": 9.32, "r²SCAN-D4": 9.27, "B2GP-PLYP-D3(BJ)": 9.35, "CCSD(T)": 9.48}, "Hartree–Fock_orbitals_[binding_eV,kinetic_eV,electrons]": [[9.6, 19.9, 2, "moved to the ionisation energy"], [12.5, 22.1, 2], [14.4, 25.5, 2], [16.1, 25.2, 2], [16.5, 22.9, 2], [23.5, 23.9, 2], [28.3, 22.6, 2], [306.3, 435.9, 2]], "BEB_cross_section_Å²": {"10 eV": 0.114, "12 eV": 0.519, "15 eV": 1.31, "20 eV": 2.94, "30 eV": 5.18, "50 eV": 6.86, "70 eV": 7.08, "100 eV": 6.72, "200 eV": 5.13, "500 eV": 2.91, "1000 eV": 1.74}, "its_peak": {"eV": 66, "Å²": 7.09}, "BEB_rate_coefficient_for_Maxwellian_electrons_m³_per_s": {"kT = 2 eV": {"value": 2.6e-16, "with_the_methods'_highest_and_lowest_ionisation_energies": [2.5e-16, 2.8e-16]}, "kT = 3 eV": {"value": 1.9e-15, "with_the_methods'_highest_and_lowest_ionisation_energies": [1.8e-15, 2e-15]}, "kT = 5 eV": {"value": 1.1e-14, "with_the_methods'_highest_and_lowest_ionisation_energies": [1.1e-14, 1.1e-14]}, "kT = 10 eV": {"value": 5.3e-14, "with_the_methods'_highest_and_lowest_ionisation_energies": [5.3e-14, 5.4e-14]}}, "on_G₀W₀'s_levels": {"G₀W₀_levels_[binding_eV,kinetic_eV,electrons,make-up]": [[9.5, 20.3, 2, "93% S 3p"], [12.2, 22.5, 2, "59% S 3p"], [13.9, 26.3, 2, "39% C 2p, 30% H 1s"], [15.3, 25.5, 2, "58% C 2p, 33% H 1s"], [15.7, 22.8, 2, "44% C 2p, 29% H 1s"], [21.1, 25.4, 2, "32% H 1s, 30% S 3s"], [24.7, 22.1, 2, "37% S 3s, 30% C 2s"], [280.3, 435.5, 2, "99% C 1s", "DFT's"]], "BEB_cross_section_Å²": {"10 eV": 0.0999, "12 eV": 0.495, "15 eV": 1.36, "20 eV": 3.14, "30 eV": 5.58, "50 eV": 7.33, "70 eV": 7.53, "100 eV": 7.13, "200 eV": 5.42, "500 eV": 3.07, "1000 eV": 1.83}, "its_peak": {"eV": 66, "Å²": 7.54}, "BEB_rate_coefficient_for_Maxwellian_electrons_m³_per_s": {"kT = 2 eV": 2.6e-16, "kT = 3 eV": 1.9e-15, "kT = 5 eV": 1.2e-14, "kT = 10 eV": 5.7e-14}, "agreement": "Its first level, at 9.48 eV, is 1% above ωB97M-V's vertical ionisation energy. Its peak is 6% above that on Hartree–Fock's levels, and its rate at kT = 3 eV is 3% above theirs."}, "in_ωB97M-V": {"dipole_moment_D": 1.5, "mean_polarisability_Å³": 5.5}, "atoms_in_ωB97X-D3(BJ)_Å": "C 0.000 0.000 0.000; S 1.661 -0.614 -0.367; H -0.161 0.990 -0.426; H -0.695 -0.698 -0.467; H -0.190 0.016 1.073; H 2.339 0.347 0.272", "run_times": ["ωB97X-D3(BJ) relaxations of a neutral species, with its vibrations, and its single points in four functionals and with spin–orbit coupling, and its ions at that structure, its Hartree–Fock orbitals and its dipole in small fields, in PySCF (6 atoms): 84 s on 4 vCPUs (AMD EPYC).", "ωB97X-D3(BJ) single points of a neutral and its cation, with the neutral's Hartree–Fock orbitals and G0W0 levels, in PySCF (6 atoms): 16 s on 4 vCPUs (AMD EPYC)."]}